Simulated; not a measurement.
{"formula": "Sr21In8Pb7", "space_group": "Fm-3m", "property": "Bader charges", "method": {"name": "r²SCAN, with Bader's analysis of the density", "program": "our DFT code", "known_error": "In our tests on over 100 crystals, our DFT code's and VASP's mean charges of an element differed by 0.01 e in the median, and by about 0.3 e at most, in perchlorates, where our DFT code's match a calculation with all the electrons."}, "notes": ["Sites are numbered by element in the order of the structure's list, and are given only where an element's atoms differ by 0.05 e or more.", "A Bader charge is not an oxidation state: in a salt it's usually smaller, and in an alloy it also counts how the atoms share the space.", "Our own script averages the atoms' charges, and gives any maximum of the density on a bond between two like atoms of a non-metal or metalloid to those atoms.", "Electrons between the atoms, as in an electride, count as an atom's unless the density has a maximum there.", "The values leave out spin–orbit coupling."], "caution": "The crystal's structure or ground state is in some doubt; see the notes after the results.", "structure": {"cell": {"a": 17.562}, "sites": [["Sr", "4a", 0, 0, 0], ["Sr", "32f", 0.1282, 0.1282, 0.1282], ["Sr", "48i", 0.5, 0.1581, 0.1581], ["In", "32f", 0.3105, 0.3105, 0.3105], ["Pb", "4b", 0.5, 0.5, 0.5], ["Pb", "24e", 0.2124, 0, 0]], "relaxed_in": "r²SCAN", "starting_structure": "a calculated one from the Materials Project"}, "values": {"mean_charges_e": {"Sr": 1.29, "In": -1.33, "Pb": -2.36}, "charges_of_unlike_sites_e": {"Sr1": 1.25, "Sr2": 1.32, "Sr3": 1.28, "Pb1": -2.25, "Pb2": -2.38}, "mean_basin_volumes_Å3": {"Sr": 24.6, "In": 46.7, "Pb": 66.3}}, "ground_state": {"method": "r²SCAN", "program": "our DFT code", "energy_above_hull_meV_per_atom": 6, "magnetic_order": "ferromagnetic"}, "notes_on_the_results": {"notes": ["The remaining notes are on the crystal's structure and ground state.", "DFT often gives a metal weak moments that the real one lacks, so this one's may not be real.", "The ground state's Fermi level lies less than 0.1 eV below a gap of about 0.7 eV, with 2 holes between them for every 36 atoms.", "The moments vanish in a run with spin–orbit coupling, so the magnetic order that is given may exist only without it."]}, "run_times": {"this_property": ["Our DFT code, r²SCAN single point with Bader charges (36 atoms, 4×4×4 k-mesh, spin-polarised): 3.3 min on 16 vCPUs (Intel Xeon)."]}}